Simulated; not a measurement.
{"material": "P6₃/mmc TiSe(10-10) on P4₃2₁2 SiO₂(001)", "family": "metals on semiconductors and insulators", "design": {"substrate": "SiO2 P4_32_12", "film": "TiSe", "fit": 1}, "method": "One abrupt interface between two stoichiometric slabs in vacuum, at 0 K, with the film strained to the substrate. Indices are on the axes of each space group's standard setting. Each crystal was relaxed beforehand in r²SCAN+rVV10 in VASP. The learned potential PET-MAD ranked its faces and endings, and with D3 chose the arrangement, and but for magnetic metals and some other magnets set the film's thinning and inner displacements and each slab's far face, which DFT holds as they are. r²SCAN+rVV10 in our DFT code (PAW, 480 eV, dipole correction) relaxed up to 6 Å on each side of the interface, and the same atoms of each slab alone, for up to three pairs of endings. The values are those of the pair with the highest work of separation less the cost of its two cuts, which is the potential's less what the bare slabs gain in DFT. That pair's bare substrate is then looked up in a table, made once beforehand, of the slabs that this library's calculations relaxed for the same cut of that face. The lowest in the same cell and on the same k-mesh is taken, unless one on another mesh, or in a smaller cell that tiles this one, is clearly lower. Any with more paired anions is passed over. The table's slab is run as it stands, in this cell and on this k-mesh, and here it's 0.45 J/m² lower than the search's own. So the work of separation, the substrate's bare levels and the dipole are that slab's. The bare film is the search's own, and may not be its lowest. The field that carries the joined cell's band edges to the interface is still fitted with the search's own slab. Band edges are those of the unstrained bulk crystals in HSE06, plus any spin–orbit shift, lined up by the atoms' potentials in each slab's middle, and followed to the interface along any field there.", "check_against_measurements": {"summary": "The barriers were compared with published measurements on 249 pairs, whatever face was measured and with a pair's two barriers related by its measured gap, and were 0.45 eV off for electrons and 0.53 for holes (root mean square), with the largest misses on wide gaps. Their differences between two substrates under one metal beat predicting none, though for electrons only narrowly without the gaps of over 5 eV, but those between two metals on one substrate didn't: they were 0.44 eV off against 0.38, though 70% of those measured at 0.2 eV or more had the right sign. The works were compared with those of 62 pairs, mostly from liquid drops on ceramics or glass and then raised by 28% (the median by which the solid metals' calculated surface energies exceed their liquids' measured surface tensions), and were 0.76 J/m² too high on average, most of all on nitrides, SiC and diamond, and their differences were worse than predicting none (1.04 against 0.54 J/m²). The dipole is unchecked. Where two metals' barriers were calculated to differ by 0.65 eV or more, the measured difference was typically a third of that, so a ranking of metals is the calculation's, and may not hold in real contacts. The 25 electron barriers that were calculated at 0.6 eV or less, with 1.5 eV or more for holes, were 0.5 eV too low on average. About a fifth of the library was added after this comparison: most of its magnets, ordered alloys and semimetals, every crystal of over 24 atoms, and those with Pr, Nd or a noble gas. Eleven electron barriers with those metals, seven of them Cr's, were then 0.77 eV off, or 0.43 without Cr on BN, which was 2.2 eV too low. Three more were stopped unfinished.", "properties": {"electron barrier": {"bar": "missed, with an error in a change of substrate of 0.63 eV, against a bar of 0.40 and 1.31 for predicting no change", "least_change_taken_as_resolved": "0.65 eV"}, "hole barrier": {"bar": "missed, with an error in a change of substrate of 0.80 eV, against a bar of 0.40 and 1.71 for predicting no change", "least_change_taken_as_resolved": "0.8 eV"}}, "failed": {"a barrier's change between two metals on one substrate": "an error of 0.44 eV, against a bar of 0.40 and 0.38 for predicting no change", "work of separation": "an error in a change of 1.04 J/m², against a bar of 0.45 and 0.54 for predicting no change"}}, "known_limit": "Against measurements of liquid metals on crystals with a gap, this method's works of separation did worse than predicting no change. They are those of ideal, clean faces, and can be many times the measured ones, above all on diamond, SiC and nitrides.", "warnings": ["Only those faces of SiO₂ that have small cells were tried, so it may have one of lower energy.", "This form of SiO₂ is keatite, and not cristobalite.", "Nothing tests how far the two crystals would react in time, or whether this interface could be grown. Other faces, endings or oxygen contents can give very different values."], "caution": "Some of these results are doubtful; see the notes after them.", "substrate": {"formula": "SiO2", "space_group": "P4_32_12", "lattice_lengths_A": [7.518, 7.518, 8.595], "face": "(001)", "cells_in_the_ending": 1, "outer_planes_before_relaxing": "O, O at 0.5 Å, O at 0.9 Å, Si₃ at 1.3 Å (the cut goes through a plane of O₂, and leaves it partly filled, with O)", "on_the_relaxed_bare_face": "each element's outermost atom lies at a depth of 0.0 Å for O and 1.0 Å for Si", "hse06_gap_eV": 7.59, "r2scan_rvv10_gap_without_spin_orbit_coupling_eV": 6.26, "spin_orbit_coupling_included": false, "bare_ionisation_energy_eV": null, "bare_electron_affinity_eV": null}, "film": {"formula": "TiSe", "space_group": "P6_3/mmc", "lattice_lengths_A": [3.415, 3.415, 6.753], "face": "(10-10)", "cells_in_the_ending": 1, "outer_planes_before_relaxing": "Se, Ti₂ at 1.0 Å, Se at 2.0 Å, Se at 3.0 Å", "on_the_relaxed_bare_face": "each element's outermost atom lies at a depth of 0.0 Å for Se and 1.2 Å for Ti", "note": "The lattice lengths are the unstrained crystal's, and the bare levels the strained film's.", "bare_work_function_eV": 3.96}, "fit": "5 cells of TiSe(10-10) on 2 of SiO₂(001), with [1-21-3] along [100], in 113.0 Å² and 242 atoms; the film is strained by −0.4% and −1.5% in the plane and +0.8% along its normal", "values": {"electron_barrier_eV": 2.95, "hole_barrier_eV": 4.64, "work_of_separation_J_per_m2": 1.23, "shortest_distance_across_A": 1.85, "interface_dipole_eV": null}, "standard_errors": {}, "definitions": {"electron_barrier_eV": "The substrate's conduction edge less the Fermi level.", "hole_barrier_eV": "The Fermi level less the substrate's valence edge.", "work_of_separation_J_per_m2": "The energy to part the interface into two relaxed slabs, with the film still strained.", "shortest_distance_across_A": "The shortest distance between an atom of the substrate and one of the film.", "interface_dipole_eV": "How far joining raises the film's levels against the substrate's, from where a common vacuum level puts them."}, "search": ["the learned potential PET-MAD, with D3's dispersion, relaxed 32 placings of 2 pairs of endings, and has a work of separation of 1.62 J/m² for this one, against its own bare slabs", "SiO₂ ends, before relaxing and in one cell of its face, in O, O at 0.5 Å, O at 0.9 Å, Si₃ at 1.3 Å (the cut goes through a plane of O₂, and leaves it partly filled, with O)", "TiSe ends, before relaxing and in one cell of its face, in Se, Ti₂ at 1.0 Å, Se at 2.0 Å, Se at 3.0 Å"], "other_endings": ["with SiO₂ ending in O, O at 0.5 Å, O at 0.8 Å, Si₃ at 1.3 Å (the cut goes through a plane of O₂, and leaves it partly filled, with O), the search's own cells rank 0.22 J/m² behind in the same DFT, and that pair was taken no further"], "bonding": "shortest distance across 1.85 Å (Ti–O, the film's atom first); contacts within 1.17 times their covalent radii and 0.7 Å of both atoms' shortest: Ti–O 5.3 per nm² at 1.85–2.36 Å, Se–Si 1.8 per nm² at 2.36–2.37 Å, Ti–Si 0.9 per nm² at 2.85 Å", "structure": {"cell_A": [[7.518, 0.0, 0.0], [0.0, 15.036, 0.0], [0.0, 0.0, 44.8]], "symbols": "O O O Si Si Si O O O O O O Si Si Si O O O O O O Si Si Si O O O O O O Si Si Si O O O O O O Si Si Si O O O O O O Si Si Si O O O O O O Si Si Si O O O O O O Si Si Si O O O O O O Si Si Si O O O O O O Si Si Si O O O O O O Si Si Si O O O O O O Si Si Si O O O O O O Si Si Si O O O O O O Si Si Si O O O O O O Si Si Si O O O O O O Si Si Si O O O O O O Si Si Si O O O O O O Si Si Si O O O Se Ti Ti Se Se Ti Ti Se Se Ti Ti Se Se Ti Ti Se Se Ti Ti Se Se Ti Ti Se Se Ti Ti Se Se Ti Ti Se Se Ti Ti Se Se Ti Ti Se Se Ti Ti Se Se Ti Ti Se Se Ti Ti Se Se Ti Ti Se Se Ti Ti Se Se Ti Ti Se Se Ti Ti Se Se Ti Ti Se Se Ti Ti Se Se Ti Ti Se", "substrate_atoms": 162, "positions_from_the_learned_potential_A": [[4.33, 6.55, 7.2], [5.36, 2.46, 6.88], [1.41, 6.57, 7.18], [3.01, 6.71, 7.95], [0.09, 6.74, 8.0], [6.2, 2.05, 8.05], [7.0, 0.65, 8.28], [2.71, 0.67, 8.65], [2.68, 5.61, 9.16], [6.93, 5.55, 8.76], [6.63, 2.97, 9.3], [2.98, 3.03, 9.74], [2.88, 1.45, 10.03], [3.31, 4.55, 10.17], [6.44, 4.47, 9.9], [4.92, 4.74, 10.33], [4.23, 0.96, 10.78], [1.58, 1.11, 10.93], [2.58, 4.83, 11.6], [7.46, 4.64, 11.12], [6.64, 0.86, 11.72], [5.08, 0.9, 12.15], [0.65, 0.65, 12.16], [1.09, 5.08, 12.18], [0.88, 6.63, 12.58], [4.7, 7.08, 12.96], [4.78, 2.21, 13.03], [1.02, 1.55, 13.43], [0.94, 4.2, 13.5], [4.64, 4.65, 13.88], [4.66, 6.2, 14.3], [4.4, 3.12, 14.31], [1.32, 2.86, 14.32], [2.87, 2.88, 14.73], [3.32, 6.58, 15.11], [5.97, 6.49, 15.18], [5.31, 2.73, 15.58], [0.44, 2.82, 15.65], [0.89, 6.64, 16.03], [2.44, 6.62, 16.45], [6.88, 6.88, 16.46], [6.62, 2.44, 16.46], [6.64, 0.89, 16.88], [2.82, 0.44, 17.26], [2.73, 5.31, 17.33], [6.49, 5.97, 17.73], [6.58, 3.32, 17.8], [2.88, 2.87, 18.18], [2.86, 1.32, 18.59], [3.12, 4.4, 18.6], [6.2, 4.66, 18.61], [4.65, 4.64, 19.03], [4.2, 0.94, 19.41], [1.55, 1.02, 19.48], [2.21, 4.78, 19.88], [7.08, 4.7, 19.95], [6.63, 0.88, 20.33], [5.06, 1.07, 20.75], [0.64, 0.66, 20.75], [0.9, 5.11, 20.74], [0.89, 6.65, 21.18], [4.79, 7.33, 21.84], [4.71, 2.54, 21.37], [0.99, 1.58, 22.02], [0.91, 4.25, 22.09], [4.56, 4.82, 22.77], [4.96, 6.35, 23.13], [4.33, 3.22, 22.79], [1.26, 2.91, 22.88], [2.81, 2.93, 23.29], [4.12, 7.0, 24.35], [6.54, 6.22, 23.61], [5.26, 2.41, 23.84], [0.29, 2.9, 24.17], [1.58, 6.74, 24.58], [2.93, 7.23, 25.48], [7.51, 6.92, 24.69], [6.44, 2.48, 24.91], [6.69, 1.04, 25.69], [3.23, 5.92, 26.53], [5.92, 3.44, 26.09], [4.33, 14.07, 7.2], [5.36, 9.98, 6.88], [1.41, 14.09, 7.18], [3.01, 14.23, 7.95], [0.09, 14.26, 8.0], [6.2, 9.57, 8.05], [7.0, 8.17, 8.28], [2.71, 8.19, 8.65], [2.68, 13.13, 9.16], [6.93, 13.07, 8.76], [6.63, 10.49, 9.3], [2.98, 10.55, 9.74], [2.88, 8.97, 10.03], [3.31, 12.07, 10.17], [6.44, 11.99, 9.9], [4.92, 12.26, 10.33], [4.23, 8.48, 10.78], [1.58, 8.62, 10.93], [2.58, 12.34, 11.6], [7.46, 12.16, 11.12], [6.64, 8.38, 11.72], [5.08, 8.42, 12.15], [0.65, 8.17, 12.16], [1.09, 12.6, 12.18], [0.88, 14.15, 12.58], [4.7, 14.6, 12.96], [4.78, 9.73, 13.03], [1.02, 9.06, 13.43], [0.94, 11.71, 13.5], [4.64, 12.17, 13.88], [4.66, 13.72, 14.3], [4.4, 10.64, 14.31], [1.32, 10.38, 14.32], [2.87, 10.4, 14.73], [3.32, 14.09, 15.11], [5.97, 14.01, 15.18], [5.31, 10.25, 15.58], [0.44, 10.33, 15.65], [0.89, 14.16, 16.03], [2.44, 14.14, 16.45], [6.88, 14.39, 16.46], [6.62, 9.96, 16.46], [6.64, 8.41, 16.88], [2.82, 7.95, 17.26], [2.73, 12.82, 17.33], [6.49, 13.49, 17.73], [6.58, 10.84, 17.8], [2.88, 10.39, 18.18], [2.86, 8.84, 18.59], [3.12, 11.92, 18.6], [6.2, 12.18, 18.61], [4.65, 12.16, 19.03], [4.2, 8.46, 19.41], [1.55, 8.54, 19.48], [2.21, 12.3, 19.88], [7.08, 12.22, 19.95], [6.63, 8.4, 20.33], [5.09, 8.52, 20.75], [0.65, 8.18, 20.74], [0.9, 12.63, 20.73], [0.87, 14.16, 21.18], [4.5, 14.98, 21.8], [4.95, 10.0, 21.38], [1.13, 9.1, 21.98], [1.04, 11.75, 22.07], [4.73, 12.45, 22.46], [4.33, 13.92, 23.0], [4.66, 10.86, 22.71], [1.59, 10.43, 22.77], [3.16, 10.46, 23.13], [2.8, 13.84, 23.62], [5.28, 14.4, 24.2], [5.72, 10.47, 23.86], [0.9, 10.45, 24.2], [0.28, 14.2, 24.54], [1.78, 13.75, 24.85], [6.36, 14.44, 25.42], [6.99, 10.07, 24.77], [7.06, 8.44, 24.8], [1.66, 12.43, 25.76], [6.95, 10.84, 26.18], [3.34, 5.72, 37.92], [2.76, 3.55, 36.62], [5.42, 4.88, 36.62], [0.33, 4.21, 36.0], [4.09, 4.22, 34.7], [3.3, 1.95, 33.89], [6.38, 3.49, 33.88], [7.09, 5.72, 32.85], [3.28, 5.68, 31.88], [2.6, 3.38, 30.8], [5.59, 4.88, 30.99], [0.36, 4.27, 29.88], [4.19, 4.18, 28.93], [1.99, 5.08, 27.93], [4.71, 6.43, 27.9], [7.22, 5.97, 26.84], [4.84, 2.71, 37.92], [4.27, 0.54, 36.62], [6.92, 1.87, 36.62], [1.83, 1.21, 36.0], [5.59, 1.21, 34.7], [4.8, 13.98, 33.89], [0.36, 0.48, 33.88], [1.08, 2.72, 32.85], [4.8, 2.65, 31.89], [4.05, 0.46, 30.73], [7.04, 2.01, 30.85], [1.68, 1.14, 29.88], [5.58, 1.19, 28.77], [3.23, 2.0, 28.21], [6.49, 3.47, 27.85], [1.41, 2.93, 26.83], [6.34, 14.74, 37.92], [5.77, 12.57, 36.62], [0.91, 13.9, 36.62], [3.34, 13.24, 36.0], [7.09, 13.24, 34.7], [6.31, 10.97, 33.89], [1.87, 12.51, 33.88], [2.58, 14.75, 32.85], [6.3, 14.73, 31.82], [5.61, 12.51, 30.64], [1.07, 13.9, 30.96], [3.3, 13.21, 29.77], [7.28, 13.28, 28.75], [4.98, 13.76, 27.85], [0.27, 0.79, 27.68], [2.72, 14.91, 26.69], [0.33, 11.73, 37.92], [7.27, 9.57, 36.62], [2.41, 10.89, 36.62], [4.84, 10.23, 36.0], [1.08, 10.24, 34.7], [0.29, 7.96, 33.89], [3.37, 9.5, 33.88], [4.09, 11.74, 32.85], [0.24, 11.7, 31.86], [7.06, 9.45, 30.75], [2.55, 11.02, 30.97], [4.72, 10.19, 29.85], [1.17, 10.3, 28.82], [6.32, 10.93, 27.92], [2.0, 12.41, 27.58], [4.21, 11.63, 26.66], [1.83, 8.72, 37.92], [1.26, 6.56, 36.62], [3.92, 7.88, 36.62], [6.34, 7.22, 36.0], [2.58, 7.23, 34.7], [1.8, 4.96, 33.89], [4.87, 6.49, 33.88], [5.59, 8.73, 32.85], [1.76, 8.76, 31.91], [1.01, 6.56, 30.86], [4.02, 8.0, 31.05], [6.18, 7.14, 29.99], [2.59, 7.32, 29.02], [0.2, 8.01, 28.31], [3.31, 9.39, 27.68], [5.51, 8.58, 27.07]], "relaxed_positions_A": [[4.33, 6.55, 7.2], [5.36, 2.46, 6.88], [1.41, 6.57, 7.18], [3.01, 6.71, 7.95], [0.09, 6.74, 8.0], [6.2, 2.05, 8.05], [7.0, 0.65, 8.28], [2.71, 0.67, 8.65], [2.68, 5.61, 9.16], [6.93, 5.55, 8.76], [6.63, 2.97, 9.3], [2.98, 3.03, 9.74], [2.88, 1.45, 10.03], [3.31, 4.55, 10.17], [6.44, 4.47, 9.9], [4.92, 4.74, 10.33], [4.23, 0.96, 10.78], [1.58, 1.11, 10.93], [2.58, 4.83, 11.6], [7.46, 4.64, 11.12], [6.64, 0.86, 11.72], [5.08, 0.9, 12.15], [0.65, 0.65, 12.16], [1.09, 5.08, 12.18], [0.88, 6.63, 12.58], [4.7, 7.08, 12.96], [4.78, 2.21, 13.03], [1.02, 1.55, 13.43], [0.94, 4.2, 13.5], [4.64, 4.65, 13.88], [4.66, 6.2, 14.3], [4.4, 3.12, 14.31], [1.32, 2.86, 14.32], [2.87, 2.88, 14.73], [3.32, 6.58, 15.11], [5.97, 6.49, 15.18], [5.31, 2.73, 15.58], [0.44, 2.82, 15.65], [0.89, 6.64, 16.03], [2.44, 6.62, 16.45], [6.88, 6.88, 16.46], [6.62, 2.44, 16.46], [6.64, 0.89, 16.88], [2.82, 0.44, 17.26], [2.73, 5.31, 17.33], [6.49, 5.97, 17.73], [6.58, 3.32, 17.8], [2.88, 2.87, 18.18], [2.86, 1.32, 18.59], [3.12, 4.4, 18.6], [6.2, 4.66, 18.61], [4.65, 4.64, 19.03], [4.2, 0.94, 19.41], [1.55, 1.02, 19.48], [2.21, 4.78, 19.88], [7.08, 4.7, 19.95], [6.63, 0.88, 20.33], [5.05, 1.06, 20.76], [0.64, 0.66, 20.76], [0.9, 5.1, 20.75], [0.89, 6.65, 21.17], [4.78, 7.3, 21.81], [4.71, 2.53, 21.38], [1.0, 1.58, 22.02], [0.92, 4.24, 22.09], [4.55, 4.81, 22.76], [4.95, 6.34, 23.13], [4.33, 3.2, 22.81], [1.25, 2.9, 22.9], [2.81, 2.91, 23.3], [4.1, 7.0, 24.33], [6.53, 6.24, 23.61], [5.26, 2.38, 23.85], [0.27, 2.89, 24.17], [1.57, 6.73, 24.54], [2.91, 7.22, 25.47], [7.5, 6.91, 24.7], [6.43, 2.45, 24.94], [6.7, 1.01, 25.69], [3.23, 5.93, 26.54], [5.92, 3.41, 26.12], [4.33, 14.07, 7.2], [5.36, 9.98, 6.88], [1.41, 14.09, 7.18], [3.01, 14.23, 7.95], [0.09, 14.26, 8.0], [6.2, 9.57, 8.05], [7.0, 8.17, 8.28], [2.71, 8.19, 8.65], [2.68, 13.13, 9.16], [6.93, 13.07, 8.76], [6.63, 10.49, 9.3], [2.98, 10.55, 9.74], [2.88, 8.97, 10.03], [3.31, 12.07, 10.17], [6.44, 11.99, 9.9], [4.92, 12.26, 10.33], [4.23, 8.48, 10.78], [1.58, 8.62, 10.93], [2.58, 12.34, 11.6], [7.46, 12.16, 11.12], [6.64, 8.38, 11.72], [5.08, 8.42, 12.15], [0.65, 8.17, 12.16], [1.09, 12.6, 12.18], [0.88, 14.15, 12.58], [4.7, 14.6, 12.96], [4.78, 9.73, 13.03], [1.02, 9.06, 13.43], [0.94, 11.71, 13.5], [4.64, 12.17, 13.88], [4.66, 13.72, 14.3], [4.4, 10.64, 14.31], [1.32, 10.38, 14.32], [2.87, 10.4, 14.73], [3.32, 14.09, 15.11], [5.97, 14.01, 15.18], [5.31, 10.25, 15.58], [0.44, 10.33, 15.65], [0.89, 14.16, 16.03], [2.44, 14.14, 16.45], [6.88, 14.39, 16.46], [6.62, 9.96, 16.46], [6.64, 8.41, 16.88], [2.82, 7.95, 17.26], [2.73, 12.82, 17.33], [6.49, 13.49, 17.73], [6.58, 10.84, 17.8], [2.88, 10.39, 18.18], [2.86, 8.84, 18.59], [3.12, 11.92, 18.6], [6.2, 12.18, 18.61], [4.65, 12.16, 19.03], [4.2, 8.46, 19.41], [1.55, 8.54, 19.48], [2.21, 12.3, 19.88], [7.08, 12.22, 19.95], [6.63, 8.4, 20.33], [5.09, 8.5, 20.76], [0.65, 8.18, 20.75], [0.9, 12.62, 20.74], [0.88, 14.16, 21.17], [4.49, 14.95, 21.79], [4.94, 9.99, 21.39], [1.12, 9.1, 21.99], [1.04, 11.74, 22.06], [4.71, 12.43, 22.43], [4.32, 13.9, 23.0], [4.65, 10.84, 22.72], [1.58, 10.42, 22.79], [3.15, 10.44, 23.14], [2.79, 13.81, 23.62], [5.28, 14.36, 24.19], [5.71, 10.46, 23.86], [0.88, 10.48, 24.2], [0.28, 14.15, 24.52], [1.78, 13.74, 24.88], [6.37, 14.41, 25.4], [6.98, 10.07, 24.79], [7.07, 8.45, 24.81], [1.66, 12.44, 25.82], [6.93, 10.83, 26.2], [3.35, 5.73, 37.94], [2.78, 3.57, 36.64], [5.43, 4.89, 36.64], [0.34, 4.23, 36.02], [4.1, 4.24, 34.72], [3.31, 1.96, 33.91], [6.39, 3.5, 33.91], [7.11, 5.74, 32.88], [3.31, 5.7, 31.89], [2.64, 3.39, 30.75], [5.62, 4.93, 30.97], [0.39, 4.29, 29.89], [4.24, 4.19, 28.92], [1.99, 5.1, 27.94], [4.68, 6.47, 27.93], [7.21, 5.96, 26.84], [4.86, 2.73, 37.94], [4.28, 0.56, 36.64], [6.94, 1.89, 36.64], [1.85, 1.22, 36.02], [5.61, 1.23, 34.72], [4.82, 13.99, 33.91], [0.38, 0.5, 33.91], [1.1, 2.73, 32.88], [4.84, 2.68, 31.88], [4.09, 0.5, 30.73], [7.07, 2.01, 30.77], [1.75, 1.16, 29.88], [5.59, 1.19, 28.73], [3.27, 2.03, 28.19], [6.59, 3.42, 27.87], [1.43, 2.95, 26.82], [6.36, 14.75, 37.94], [5.79, 12.59, 36.64], [0.92, 13.91, 36.64], [3.35, 13.25, 36.02], [7.11, 13.26, 34.72], [6.32, 10.99, 33.91], [1.88, 12.53, 33.91], [2.6, 14.76, 32.88], [6.33, 14.74, 31.82], [5.64, 12.54, 30.59], [1.1, 13.94, 30.9], [3.32, 13.24, 29.78], [7.28, 13.28, 28.73], [4.98, 13.77, 27.8], [0.32, 0.85, 27.74], [2.74, 14.93, 26.7], [0.35, 11.75, 37.94], [7.29, 9.58, 36.64], [2.43, 10.91, 36.64], [4.86, 10.24, 36.02], [1.09, 10.25, 34.72], [0.31, 7.98, 33.91], [3.39, 9.52, 33.91], [4.1, 11.76, 32.88], [0.27, 11.73, 31.86], [7.11, 9.47, 30.71], [2.56, 11.06, 30.91], [4.76, 10.22, 29.88], [1.17, 10.34, 28.8], [6.27, 10.92, 27.93], [2.04, 12.48, 27.63], [4.18, 11.62, 26.7], [1.85, 8.74, 37.94], [1.27, 6.58, 36.64], [3.93, 7.9, 36.64], [6.36, 7.24, 36.02], [2.6, 7.25, 34.72], [1.81, 4.97, 33.91], [4.89, 6.51, 33.91], [5.61, 8.75, 32.88], [1.81, 8.79, 31.91], [1.05, 6.58, 30.85], [4.06, 8.0, 30.97], [6.24, 7.17, 29.97], [2.58, 7.34, 29.0], [0.23, 8.06, 28.24], [3.35, 9.39, 27.75], [5.5, 8.57, 27.06]], "largest_force_eV_per_A": 0.06}, "notes_on_the_results": {"warnings": ["Alone, the slab of SiO₂ has states deep in its gap, as a face that isn't fully reconstructed does. Its bare levels, the dipole and the work may therefore be far from a real surface's, and so may the line-up where the crystals hardly bond.", "Alone, the slab of SiO₂ has rearranged, moving an atom of O by 2.8 Å. Its bare levels are that slab's, and the work is measured against it.", "The calculated cell of TiSe differs in shape from its measured one by over 5%, so the fit and the strains may not be the real crystal's.", "The method joins the film to the table's slab again only where under 0.5 J/m² of work is left, so this joined cell is the search's own, and may not be the lowest. A lower one would have a higher work, and could have another line-up and dipole.", "The comparison with measurements had each search's own bare slabs and joined cell, so it doesn't test a work that is found this way."], "why_null": "Values of bare_ionisation_energy_eV, bare_electron_affinity_eV and interface_dipole_eV that aren't known to be sound are left out."}, "run_times": ["structure search with the learned potential PET-MAD and D3 (242 atoms): 1,224 s on 16 vCPUs (AMD EPYC).", "r²SCAN+rVV10 potentials and edges of a bulk crystal in our DFT code (36 atoms): 17 s on 16 vCPUs (Intel Xeon).", "HSE06 band edges of a bulk crystal in our DFT code (36 atoms): 9 s on 60 vCPUs (AMD EPYC).", "r²SCAN+rVV10 relaxation of a slab in our DFT code, 5 runs (80 to 242 atoms): 134 to 714 s each on 16 vCPUs (AMD EPYC).", "r²SCAN+rVV10 single point of a slab in our DFT code, 5 runs (80 to 242 atoms): 68 to 529 s each on 16 vCPUs (AMD EPYC, Intel Xeon).", "r²SCAN+rVV10 single point of the table's slab in our DFT code (162 atoms): 185 s on 16 vCPUs (Intel Xeon).", "HSE06 band edges of SiO₂, at listed points and over the zone, in our DFT code (36 atoms): 16 s on 16 vCPUs (AMD EPYC)."]}